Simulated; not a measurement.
{"formula": "TiNbGa2", "space_group": "P4/mmm", "property": "relaxed structure and formation energy", "method": {"name": "r²SCAN", "program": "dft", "known_error": "On alloys and other crystals with few anions or none in our tests, it missed measured formation enthalpies by 0.05 eV per atom and volumes by 1.5% on average. Its competing phases and elements may have used any of our builds. Put on one zero, their energies agreed within 0.13 meV per atom in nine of ten, but about one magnetic run in fifty ended in another state."}, "notes": ["A learned potential took the relaxation's first steps, and DFT finished it. No distortion of lower symmetry was looked for, except any that an order of spins or orbitals brings, so the crystal may be unstable against one.", "The hull is built from a list of measured and predicted phases of these elements, in the same method. Most of those were relaxed by a learned potential and then loosely by DFT, which in a few left the potential's cell as it was.", "In our tests the cohesive energies of 22 transition metals missed by 0.4 eV per atom on average, and a compound carries its elements' errors in proportion.", "The states at the Fermi level are averaged over about 0.1 eV.", "The formation energy is relative to ω-Ti (lower in r²SCAN than its usual form), bcc Nb and α-Ga.", "Our list of phases has no other structure of this formula, so none was compared."], "values": {"formation_energy_eV_per_atom": -0.444, "energy_above_hull_meV_per_atom": 42, "cohesive_energy_eV_per_atom": 4.64, "band_gap_eV": 0.0, "states_at_fermi_level_per_eV_per_atom": 0.44, "unenhanced_sommerfeld_coefficient_mJ_per_K2_per_mol_of_atoms": 1.04, "density_g_per_cm3": 7.35, "volume_Å3_per_atom": 15.83, "magnetic_order": "none", "dimensions_of_bonding": 3, "is_polar": false, "nearest_neighbours_Å": {"Ga–Ga": 2.8, "Ti–Nb": 2.8}, "neighbours": {"Ti": "4 Nb at 2.80 Å and 8 Ga at 2.83 Å [cuboctahedron]", "Nb": "4 Ti at 2.80 Å and 8 Ga at 2.83 Å [cuboctahedron]", "Ga": "4 Ga at 2.80 Å, 4 Ti at 2.83 Å and 4 Nb at 2.83 Å [cuboctahedron]"}, "shortest_distances_of_other_pairs_Å": {"Ti–Ti": 3.96, "Nb–Nb": 3.96}, "lowest_mixture_of_other_formulas": [{"formula": "Nb3Ga2", "space_group": "P4/mbm", "share_of_atoms": 0.417, "formation_energy_eV_per_atom": -0.449, "structure_is_from": "the Materials Project"}, {"formula": "Ti2Ga3", "space_group": "P4/m", "share_of_atoms": 0.417, "formation_energy_eV_per_atom": -0.507, "structure_is_from": "the Materials Project"}, {"formula": "TiGa", "space_group": "P4/mmm", "share_of_atoms": 0.167, "formation_energy_eV_per_atom": -0.527, "structure_is_from": "the Materials Project"}], "energy_above_that_mixture_meV_per_atom": 42}, "structure": {"cell": {"a": 3.964, "c": 4.03}, "sites": [["Ti", "1a", 0, 0, 0], ["Nb", "1c", 0.5, 0.5, 0], ["Ga", "2e", 0, 0.5, 0.5]], "relaxed_in": "r²SCAN", "before_relaxation": {"source": "a calculated one from the Alexandria database", "space_group": "P4/mmm", "cell": {"a": 3.98, "c": 4.079}, "sites": [["Ti", "1a", 0, 0, 0], ["Nb", "1c", 0.5, 0.5, 0], ["Ga", "2e", 0, 0.5, 0.5]]}}, "notes_on_the_results": {"notes": ["No lower state came from starting with parallel or opposed spins."]}, "run_times": {"relaxation_and_ground_state": ["The learned potential PET-MAD, first guess at the structure, which DFT may not use (4 atoms): 15 s on 4 vCPUs (AMD EPYC).", "r²SCAN single point, 11 runs: from 7 s (4 atoms, 490 k-points, spin-polarised, light settings) to 29 s (8 atoms, 250 k-points, spin-polarised, light settings) on 4 vCPUs (Intel Xeon), summing to 2.4 min.", "r²SCAN relaxation (4 atoms, 588 k-points, 4 steps): 6 s on 4 vCPUs (Intel Xeon).", "r²SCAN relaxation (4 atoms, 3,168 k-points, 5 steps): 12 s on 16 vCPUs (Intel Xeon).", "r²SCAN single point with band energies (4 atoms, 686 k-points, bands at 292 k-points): 16 s on 4 vCPUs (Intel Xeon).", "Together these used 15 vCPU-minutes."]}}